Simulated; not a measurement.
{"material": "amorphous Er₀.₆Sc₀.₄O₁.₅ on InAlAs₂", "family": "amorphous insulators on silicon, germanium and other cubic channels", "design": {"channel": "InAlAs2", "host": "Er", "guest": "Sc", "share": 0.4, "nitrogen": 0}, "what": "one periodic stack of amorphous Er₀.₆Sc₀.₄O₁.₅ and InAlAs₂(001), with two interfaces", "formula": "Al24Er34In24Sc22As40O96", "method": "A stack is periodic, with two abrupt interfaces on InAlAs₂(001), and has no native oxide, interlayer, hydrogen or fixed charge. Both of the channel's faces end in Al and In. The insulator has just enough extra anions to take the electrons of the faces' cut bonds. The channel is an unstrained, ordered cell of eight atoms, and not a random alloy. The insulator was melted and quenched between the faces by the learned potential PET-MAD, with every mass set to 25 u, under restraints that keep the channel whole, its back bonds free of anions, the anions apart and the film unpolarised. Then r²SCAN relaxed it for up to about eight steps at one k-point, with the channel's inner planes held, and lined up the two sides by the potentials at their atoms. The insulator's edges are medians over 6 cells of the glass alone, which PET-MAD quenched and r²SCAN relaxed. They are from PBE0 with 1/ε∞ of exact exchange, in one snapshot of PET-MAD's zero-point and 300 K vibrations. The channel's edges are HSE06's at r²SCAN's lattice, with the valence edge raised as spin–orbit coupling raises r²SCAN's. The code is our DFT code, but for the channel's lattice and spin–orbit shift and the glass's ε∞, which are VASP's.", "check_against_measurements": {"summary": "This method failed its check, against internal photoemission from one group on 12 channels and photoemission from seven groups on silicon. Between channels, a change in the insulator's conduction edge over the channel's valence edge was 0.68 eV off (root mean square), where 0.5 was allowed and predicting no change gives 0.70. A change of insulator was 0.69 eV off for electrons, against 0.64, and 0.87 for holes, against 0.92. Without silica, both were about twice as far off as predicting no change. Against internal photoemission, the conduction edges of insulators other than silica lay 0.5 eV too low on silicon, on average, and 0.5 eV too high on germanium. Barriers for holes were 0.7 eV too high on average, and Al₂O₃'s and HfO₂'s on silicon 0.9 to 2.3 eV too high. Nine of the alloy channels weren't compared, SiGe among them. The channel's gap, which the barrier for electrons subtracts, is unchecked, as are the density, the permittivity and the bonds.", "properties": {}}, "known_limit": "Where our DFT code holds a lanthanide's 4f shell in the core, it uses pslibrary's PAW files with an added f projector. That projector was set by agreement with VASP, so a repeat in VASP isn't wholly independent.", "caveats": ["The potential feels no long-range field, and it sets where the ions near the interface end up, and so the interface's dipole. Melting eight pairs again in r²SCAN moved their mean barriers by up to 0.7 eV, and the standard errors leave that out.", "A stack has a gap if r²SCAN gives it over 0.3 eV at its one k-point. The others are averaged in, and the mean is unsound if they are the majority.", "The learned potential treated Er as Y. DFT has Er with its 4f shell in the core, so the edges leave out any 4f levels.", "By our own rule, a cell is partly crystallised if its cations' strongest Bragg peak is over half a perfect crystal's. Glassy ones have 0.15 to 0.4 of it, and some lie between.", "The hybrid's gaps of these glasses can miss those of real films by about 2 eV either way. Silica's is 9.9 eV against a measured 8.9 (Afanas'ev and Stesmans, 2000)."], "this_stack": {"electron_barrier_ev": 1.999, "hole_barrier_ev": 2.407, "r2scan_gap_at_one_k_point_ev": 1.724}, "mean_of_all_stacks": {"electron_barrier_ev": 1.791, "hole_barrier_ev": 2.616, "percent_with_a_gap": 100.0}, "partly_crystallised": false, "strongest_bragg_peak_of_the_cations": 0.274, "mean_atom_of_the_channel_faces": {"bonds_to_insulator_anions": 2.062, "bonds_to_insulator_cations": 0.0, "bonds_along_the_face": 0.0, "share_with_under_four_bonds": 0.062}, "largest_force_left_ev_angstrom": 0.096, "quench_ps": 13.8, "structure_from_learned_potential": {"lattice_angstrom": [[11.771, 0.0, 0.0], [0.0, 11.771, 0.0], [0.0, 0.0, 32.535]], "sites_fractional": [["Al", 0.0034, 0.0194, 0.4544], ["In", 0.2276, 0.2266, 0.4552], ["Al", 0.9843, 0.501, 0.4466], ["In", 0.297, 0.7721, 0.4514], ["Al", 0.5374, 0.9463, 0.4679], ["In", 0.7781, 0.2781, 0.4724], ["Al", 0.5398, 0.5371, 0.4625], ["In", 0.7249, 0.751, 0.4383], ["As", 0.1136, 0.3747, 0.4076], ["As", 0.39, 0.1201, 0.4155], ["As", 0.1195, 0.8724, 0.413], ["As", 0.4039, 0.6225, 0.4088], ["As", 0.6163, 0.3715, 0.4196], ["As", 0.8799, 0.1394, 0.4115], ["As", 0.6006, 0.8892, 0.3978], ["As", 0.8839, 0.6348, 0.4028], ["Al", 0.9985, 0.2512, 0.3624], ["In", 0.2559, 0.008, 0.3648], ["Al", 0.0086, 0.7565, 0.3613], ["In", 0.2527, 0.5001, 0.3635], ["Al", 0.4957, 0.2493, 0.3678], ["In", 0.7579, 0.0118, 0.3617], ["Al", 0.4977, 0.7486, 0.3587], ["In", 0.7412, 0.4907, 0.3642], ["As", 0.1142, 0.125, 0.3166], ["As", 0.3858, 0.375, 0.3166], ["As", 0.1142, 0.625, 0.3166], ["As", 0.3858, 0.875, 0.3166], ["As", 0.6142, 0.125, 0.3166], ["As", 0.8858, 0.375, 0.3166], ["As", 0.6142, 0.625, 0.3166], ["As", 0.8858, 0.875, 0.3166], ["Al", 0.0, 0.0, 0.2713], ["In", 0.25, 0.25, 0.2713], ["Al", 0.0, 0.5, 0.2713], ["In", 0.25, 0.75, 0.2713], ["Al", 0.5, 0.0, 0.2713], ["In", 0.75, 0.25, 0.2713], ["Al", 0.5, 0.5, 0.2713], ["In", 0.75, 0.75, 0.2713], ["As", 0.1142, 0.375, 0.2261], ["As", 0.3858, 0.125, 0.2261], ["As", 0.1142, 0.875, 0.2261], ["As", 0.3858, 0.625, 0.2261], ["As", 0.6142, 0.375, 0.2261], ["As", 0.8858, 0.125, 0.2261], ["As", 0.6142, 0.875, 0.2261], ["As", 0.8858, 0.625, 0.2261], ["Al", 0.0, 0.25, 0.1809], ["In", 0.25, 0.0, 0.1809], ["Al", 0.0, 0.75, 0.1809], ["In", 0.25, 0.5, 0.1809], ["Al", 0.5, 0.25, 0.1809], ["In", 0.75, 0.0, 0.1809], ["Al", 0.5, 0.75, 0.1809], ["In", 0.75, 0.5, 0.1809], ["As", 0.1142, 0.125, 0.1357], ["As", 0.3858, 0.375, 0.1357], ["As", 0.1142, 0.625, 0.1357], ["As", 0.3858, 0.875, 0.1357], ["As", 0.6142, 0.125, 0.1357], ["As", 0.8858, 0.375, 0.1357], ["As", 0.6142, 0.625, 0.1357], ["As", 0.8858, 0.875, 0.1357], ["Al", 0.0005, 0.9998, 0.0904], ["In", 0.2561, 0.2441, 0.0914], ["Al", 0.9965, 0.5067, 0.0911], ["In", 0.2483, 0.7504, 0.0854], ["Al", 0.4988, 0.9987, 0.0901], ["In", 0.7473, 0.2535, 0.0888], ["Al", 0.5019, 0.4972, 0.0883], ["In", 0.7502, 0.7482, 0.0898], ["As", 0.1191, 0.3815, 0.0528], ["As", 0.387, 0.1175, 0.0442], ["As", 0.0973, 0.8744, 0.0394], ["As", 0.3929, 0.6201, 0.0396], ["As", 0.6145, 0.3734, 0.0397], ["As", 0.8979, 0.1369, 0.0454], ["As", 0.6107, 0.8712, 0.0419], ["As", 0.8864, 0.6303, 0.0415], ["Al", 0.0264, 0.2665, 0.0002], ["In", 0.2099, 0.0326, 0.0023], ["Al", 0.9591, 0.7747, 0.988], ["In", 0.273, 0.4612, 0.0022], ["Al", 0.4922, 0.2479, 0.9941], ["In", 0.7824, 0.9802, 0.0114], ["Al", 0.5307, 0.7197, 0.9918], ["In", 0.7421, 0.5153, 0.9966], ["O", 0.3131, 0.0372, 0.8226], ["Er", 0.5124, 0.187, 0.7664], ["Er", 0.0929, 0.5379, 0.6172], ["O", 0.5509, 0.8485, 0.6481], ["Sc", 0.3301, 0.0661, 0.6147], ["Er", 0.2215, 0.6944, 0.7064], ["Er", 0.0726, 0.8593, 0.6152], ["O", 0.0769, 0.8482, 0.6852], ["O", 0.0225, 0.0406, 0.6152], ["O", 0.6621, 0.6178, 0.4766], ["Er", 0.9863, 0.0918, 0.8681], ["O", 0.0018, 0.1213, 0.6984], ["O", 0.7205, 0.6097, 0.8209], ["O", 0.2246, 0.3231, 0.5077], ["Sc", 0.4023, 0.7369, 0.9013], ["Er", 0.2492, 0.2618, 0.9309], ["O", 0.4233, 0.2076, 0.6128], ["O", 0.7135, 0.372, 0.529], ["O", 0.4013, 0.8965, 0.8854], ["O", 0.4167, 0.7879, 0.8058], ["Er", 0.8058, 0.7345, 0.5986], ["O", 0.1705, 0.1561, 0.8798], ["Er", 0.8159, 0.4455, 0.6427], ["O", 0.4143, 0.878, 0.4868], ["Sc", 0.2516, 0.9999, 0.8833], ["Er", 0.5733, 0.9592, 0.707], ["Sc", 0.0022, 0.4477, 0.718], ["Er", 0.4614, 0.4401, 0.8563], ["O", 0.6624, 0.3615, 0.6109], ["O", 0.4121, 0.7401, 0.5706], ["O", 0.104, 0.1049, 0.4791], ["O", 0.9535, 0.4826, 0.7829], ["O", 0.7655, 0.6365, 0.6567], ["O", 0.605, 0.7873, 0.7287], ["Sc", 0.3902, 0.7828, 0.6396], ["O", 0.979, 0.723, 0.8309], ["Sc", 0.5117, 0.1403, 0.5461], ["O", 0.8474, 0.1688, 0.5232], ["O", 0.4546, 0.3869, 0.6732], ["O", 0.4695, 0.2708, 0.8268], ["O", 0.817, 0.4991, 0.9367], ["O", 0.9267, 0.9378, 0.4903], ["Er", 0.5791, 0.1895, 0.8795], ["O", 0.632, 0.1082, 0.8185], ["Er", 0.0768, 0.1772, 0.7618], ["O", 0.6668, 0.112, 0.5713], ["O", 0.8314, 0.1086, 0.9112], ["O", 0.3048, 0.3627, 0.8764], ["Er", 0.3096, 0.2663, 0.6872], ["O", 0.9456, 0.1151, 0.802], ["O", 0.0346, 0.5395, 0.8875], ["Er", 0.0644, 0.4027, 0.5267], ["O", 0.6945, 0.8643, 0.5683], ["O", 0.0309, 0.5773, 0.4893], ["Sc", 0.2957, 0.6608, 0.8129], ["O", 0.4776, 0.3018, 0.5396], ["O", 0.9237, 0.4719, 0.5756], ["Sc", 0.358, 0.5102, 0.6476], ["Sc", 0.7754, 0.938, 0.9046], ["Er", 0.9166, 0.7374, 0.6899], ["O", 0.265, 0.8978, 0.6166], ["O", 0.1951, 0.7518, 0.7722], ["O", 0.6028, 0.3079, 0.7278], ["O", 0.9396, 0.3409, 0.9675], ["O", 0.3752, 0.3149, 0.7507], ["Er", 0.8423, 0.0509, 0.6674], ["Sc", 0.2501, 0.4224, 0.7651], ["O", 0.4161, 0.5348, 0.798], ["O", 0.13, 0.1799, 0.9798], ["Er", 0.572, 0.696, 0.786], ["O", 0.2862, 0.0231, 0.9461], ["O", 0.4841, 0.9962, 0.7652], ["Er", 0.8235, 0.3023, 0.9166], ["O", 0.8347, 0.4556, 0.7108], ["Sc", 0.6132, 0.6778, 0.6851], ["Sc", 0.4942, 0.44, 0.7304], ["Er", 0.0327, 0.767, 0.5048], ["O", 0.8616, 0.876, 0.9682], ["Er", 0.3118, 0.919, 0.7657], ["Er", 0.5147, 0.9489, 0.8328], ["Sc", 0.0344, 0.6496, 0.7807], ["O", 0.8515, 0.8732, 0.6456], ["O", 0.1615, 0.4288, 0.954], ["O", 0.339, 0.8397, 0.6997], ["Er", 0.0769, 0.0879, 0.5478], ["O", 0.5842, 0.0663, 0.4953], ["O", 0.4542, 0.1357, 0.6969], ["Sc", 0.3295, 0.6009, 0.5461], ["O", 0.2633, 0.0894, 0.5589], ["Er", 0.0558, 0.4148, 0.8398], ["Er", 0.3029, 0.3225, 0.5715], ["Er", 0.0479, 0.2391, 0.6381], ["Sc", 0.3043, 0.2136, 0.8402], ["O", 0.6285, 0.6309, 0.968], ["Er", 0.8196, 0.5394, 0.5243], ["O", 0.4696, 0.5611, 0.51], ["O", 0.8853, 0.7156, 0.538], ["O", 0.9982, 0.4185, 0.6561], ["O", 0.135, 0.3331, 0.7247], ["O", 0.2326, 0.3818, 0.6361], ["Sc", 0.5686, 0.4335, 0.5626], ["O", 0.6562, 0.0668, 0.6541], ["O", 0.1093, 0.8903, 0.5489], ["Sc", 0.7914, 0.5428, 0.7636], ["O", 0.6688, 0.8519, 0.8104], ["O", 0.1679, 0.541, 0.8013], ["O", 0.1003, 0.9253, 0.8836], ["O", 0.8544, 0.234, 0.6291], ["O", 0.7672, 0.7574, 0.8913], ["Sc", 0.8104, 0.7651, 0.8325], ["O", 0.3082, 0.5234, 0.7166], ["O", 0.4671, 0.637, 0.661], ["O", 0.2564, 0.6938, 0.8729], ["Er", 0.469, 0.9962, 0.9408], ["O", 0.0521, 0.6106, 0.7141], ["O", 0.2422, 0.6486, 0.6389], ["Sc", 0.131, 0.0122, 0.6877], ["O", 0.9501, 0.291, 0.8719], ["O", 0.4536, 0.7987, 0.957], ["O", 0.6153, 0.99, 0.8958], ["O", 0.2126, 0.1337, 0.6545], ["O", 0.193, 0.0485, 0.7413], ["O", 0.855, 0.9399, 0.851], ["O", 0.6363, 0.3715, 0.8881], ["O", 0.6775, 0.6015, 0.5662], ["O", 0.0251, 0.6882, 0.9524], ["Sc", 0.0082, 0.5078, 0.9441], ["O", 0.986, 0.6917, 0.6237], ["Sc", 0.6094, 0.964, 0.6075], ["Er", 0.0767, 0.7365, 0.8867], ["O", 0.4621, 0.9901, 0.5778], ["Er", 0.7798, 0.0219, 0.7936], ["O", 0.5075, 0.6166, 0.8816], ["O", 0.7544, 0.011, 0.7272], ["O", 0.6538, 0.8552, 0.4876], ["O", 0.8675, 0.6933, 0.7554], ["O", 0.56, 0.1633, 0.9581], ["Er", 0.3053, 0.8876, 0.5462], ["Er", 0.7555, 0.9952, 0.5197], ["O", 0.41, 0.484, 0.5866], ["O", 0.1875, 0.507, 0.5603], ["O", 0.4058, 0.1379, 0.8919], ["O", 0.9048, 0.4064, 0.4783], ["Er", 0.5785, 0.7275, 0.5329], ["O", 0.6194, 0.5632, 0.7369], ["O", 0.0854, 0.263, 0.573], ["Sc", 0.7724, 0.249, 0.5733], ["Er", 0.689, 0.5912, 0.8983], ["Er", 0.5721, 0.2413, 0.66], ["O", 0.2369, 0.726, 0.5109], ["O", 0.3773, 0.3287, 0.9771], ["O", 0.1753, 0.2925, 0.8049]]}, "structure_after_r2scan": {"lattice_angstrom": [[11.771, 0.0, 0.0], [0.0, 11.771, 0.0], [0.0, 0.0, 32.535]], "sites_fractional": [["Al", 0.0046, 0.0103, 0.4552], ["In", 0.2244, 0.2209, 0.4581], ["Al", 0.9906, 0.4949, 0.4492], ["In", 0.2968, 0.7707, 0.4526], ["Al", 0.5422, 0.9351, 0.4675], ["In", 0.7878, 0.2687, 0.4735], ["Al", 0.5423, 0.5356, 0.4626], ["In", 0.7327, 0.7432, 0.4414], ["As", 0.1164, 0.3702, 0.4087], ["As", 0.3909, 0.1207, 0.4169], ["As", 0.1222, 0.8699, 0.4125], ["As", 0.405, 0.6223, 0.4094], ["As", 0.6201, 0.3673, 0.4207], ["As", 0.8844, 0.1356, 0.412], ["As", 0.6094, 0.8791, 0.3987], ["As", 0.8896, 0.6288, 0.4046], ["Al", 0.9997, 0.2511, 0.3628], ["In", 0.2572, 0.0084, 0.3657], ["Al", 0.0079, 0.7551, 0.362], ["In", 0.2525, 0.4994, 0.3642], ["Al", 0.4957, 0.25, 0.3685], ["In", 0.7577, 0.0113, 0.3624], ["Al", 0.4979, 0.7477, 0.3591], ["In", 0.7415, 0.4901, 0.3652], ["As", 0.1142, 0.125, 0.3166], ["As", 0.3858, 0.375, 0.3166], ["As", 0.1142, 0.625, 0.3166], ["As", 0.3858, 0.875, 0.3166], ["As", 0.6142, 0.125, 0.3166], ["As", 0.8858, 0.375, 0.3166], ["As", 0.6142, 0.625, 0.3166], ["As", 0.8858, 0.875, 0.3166], ["Al", 0.0, 0.0, 0.2713], ["In", 0.25, 0.25, 0.2713], ["Al", 0.0, 0.5, 0.2713], ["In", 0.25, 0.75, 0.2713], ["Al", 0.5, 0.0, 0.2713], ["In", 0.75, 0.25, 0.2713], ["Al", 0.5, 0.5, 0.2713], ["In", 0.75, 0.75, 0.2713], ["As", 0.1142, 0.375, 0.2261], ["As", 0.3858, 0.125, 0.2261], ["As", 0.1142, 0.875, 0.2261], ["As", 0.3858, 0.625, 0.2261], ["As", 0.6142, 0.375, 0.2261], ["As", 0.8858, 0.125, 0.2261], ["As", 0.6142, 0.875, 0.2261], ["As", 0.8858, 0.625, 0.2261], ["Al", 0.0, 0.25, 0.1809], ["In", 0.25, 0.0, 0.1809], ["Al", 0.0, 0.75, 0.1809], ["In", 0.25, 0.5, 0.1809], ["Al", 0.5, 0.25, 0.1809], ["In", 0.75, 0.0, 0.1809], ["Al", 0.5, 0.75, 0.1809], ["In", 0.75, 0.5, 0.1809], ["As", 0.1142, 0.125, 0.1357], ["As", 0.3858, 0.375, 0.1357], ["As", 0.1142, 0.625, 0.1357], ["As", 0.3858, 0.875, 0.1357], ["As", 0.6142, 0.125, 0.1357], ["As", 0.8858, 0.375, 0.1357], ["As", 0.6142, 0.625, 0.1357], ["As", 0.8858, 0.875, 0.1357], ["Al", 0.0024, 0.9977, 0.0893], ["In", 0.2563, 0.2432, 0.0912], ["Al", 0.9994, 0.5041, 0.0899], ["In", 0.25, 0.748, 0.085], ["Al", 0.5003, 0.9965, 0.0892], ["In", 0.7496, 0.2512, 0.0882], ["Al", 0.5037, 0.495, 0.0872], ["In", 0.7527, 0.7457, 0.0891], ["As", 0.1179, 0.3752, 0.0504], ["As", 0.3861, 0.1159, 0.0437], ["As", 0.0981, 0.8696, 0.0383], ["As", 0.3942, 0.6172, 0.038], ["As", 0.6148, 0.3676, 0.0381], ["As", 0.9012, 0.1358, 0.0439], ["As", 0.6121, 0.8673, 0.0407], ["As", 0.8892, 0.6276, 0.0396], ["Al", 0.029, 0.2587, 0.9964], ["In", 0.2135, 0.0272, 0.0003], ["Al", 0.9602, 0.771, 0.9851], ["In", 0.2752, 0.4539, 0.0007], ["Al", 0.4913, 0.2388, 0.9923], ["In", 0.7837, 0.9783, 0.0104], ["Al", 0.5352, 0.7158, 0.9902], ["In", 0.7458, 0.5084, 0.9949], ["O", 0.3278, 0.0311, 0.8211], ["Er", 0.5101, 0.1735, 0.7668], ["Er", 0.1074, 0.531, 0.6208], ["O", 0.5261, 0.8789, 0.6467], ["Sc", 0.3343, 0.0618, 0.6139], ["Er", 0.2234, 0.6864, 0.7068], ["Er", 0.0743, 0.8562, 0.6149], ["O", 0.0819, 0.8364, 0.6843], ["O", 0.0252, 0.0352, 0.6161], ["O", 0.6681, 0.608, 0.4786], ["Er", 0.9878, 0.0868, 0.866], ["O", 0.0075, 0.1096, 0.6988], ["O", 0.7245, 0.6107, 0.8188], ["O", 0.2244, 0.3161, 0.5112], ["Sc", 0.4062, 0.7288, 0.8989], ["Er", 0.2502, 0.263, 0.9284], ["O", 0.4132, 0.2111, 0.622], ["O", 0.7194, 0.3593, 0.5303], ["O", 0.4071, 0.8884, 0.8823], ["O", 0.4269, 0.7753, 0.804], ["Er", 0.8141, 0.7268, 0.5984], ["O", 0.1723, 0.1477, 0.8787], ["Er", 0.828, 0.4361, 0.6401], ["O", 0.4118, 0.8817, 0.4864], ["Sc", 0.2536, 0.9908, 0.8823], ["Er", 0.5823, 0.9575, 0.7054], ["Sc", 0.0043, 0.4385, 0.717], ["Er", 0.4683, 0.428, 0.8558], ["O", 0.6704, 0.351, 0.6131], ["O", 0.4163, 0.7398, 0.5697], ["O", 0.1017, 0.0968, 0.4815], ["O", 0.9575, 0.4746, 0.7821], ["O", 0.7775, 0.6265, 0.6547], ["O", 0.6143, 0.7796, 0.7227], ["Sc", 0.3891, 0.7817, 0.6409], ["O", 0.9831, 0.7175, 0.8294], ["Sc", 0.5224, 0.132, 0.5387], ["O", 0.8592, 0.1533, 0.5254], ["O", 0.4688, 0.3863, 0.6767], ["O", 0.4724, 0.2601, 0.8269], ["O", 0.8167, 0.4925, 0.9339], ["O", 0.9228, 0.9218, 0.4878], ["Er", 0.5771, 0.1779, 0.8783], ["O", 0.6314, 0.0982, 0.817], ["Er", 0.0801, 0.1667, 0.7608], ["O", 0.671, 0.1039, 0.5676], ["O", 0.8349, 0.1061, 0.9083], ["O", 0.3101, 0.3569, 0.8749], ["Er", 0.3227, 0.2575, 0.6838], ["O", 0.9488, 0.1074, 0.8007], ["O", 0.0389, 0.5326, 0.884], ["Er", 0.068, 0.3991, 0.5309], ["O", 0.6976, 0.8559, 0.5705], ["O", 0.0358, 0.5715, 0.4921], ["Sc", 0.3037, 0.6462, 0.8112], ["O", 0.4805, 0.2921, 0.5441], ["O", 0.9225, 0.4633, 0.5765], ["Sc", 0.3718, 0.5077, 0.65], ["Sc", 0.7769, 0.937, 0.9033], ["Er", 0.9261, 0.7266, 0.6875], ["O", 0.2657, 0.8928, 0.6153], ["O", 0.2016, 0.7412, 0.772], ["O", 0.6063, 0.2972, 0.7325], ["O", 0.9429, 0.333, 0.9632], ["O", 0.3748, 0.3008, 0.7494], ["Er", 0.8499, 0.0418, 0.667], ["Sc", 0.2504, 0.4095, 0.7634], ["O", 0.4203, 0.5134, 0.7973], ["O", 0.1366, 0.1752, 0.9764], ["Er", 0.586, 0.7009, 0.7823], ["O", 0.2862, 0.9929, 0.9448], ["O", 0.489, 0.9814, 0.7631], ["Er", 0.8253, 0.2965, 0.9129], ["O", 0.8378, 0.4484, 0.709], ["Sc", 0.6266, 0.6523, 0.6861], ["Sc", 0.4966, 0.4297, 0.7364], ["Er", 0.0332, 0.7605, 0.5065], ["O", 0.862, 0.8737, 0.9666], ["Er", 0.3178, 0.9075, 0.7654], ["Er", 0.5186, 0.9409, 0.8305], ["Sc", 0.0405, 0.6426, 0.7798], ["O", 0.8617, 0.8644, 0.6444], ["O", 0.1647, 0.4246, 0.9512], ["O", 0.332, 0.8341, 0.7008], ["Er", 0.0787, 0.0867, 0.55], ["O", 0.6022, 0.057, 0.4906], ["O", 0.4694, 0.1294, 0.6991], ["Sc", 0.3339, 0.5988, 0.5471], ["O", 0.2601, 0.0838, 0.5601], ["Er", 0.0578, 0.4066, 0.8372], ["Er", 0.3087, 0.3213, 0.5744], ["Er", 0.0528, 0.2278, 0.6406], ["Sc", 0.3069, 0.2045, 0.8396], ["O", 0.6337, 0.6269, 0.9664], ["Er", 0.8221, 0.5302, 0.5253], ["O", 0.4702, 0.5634, 0.5096], ["O", 0.8845, 0.7072, 0.5375], ["O", 0.006, 0.409, 0.6554], ["O", 0.1353, 0.3226, 0.7237], ["O", 0.2436, 0.3825, 0.638], ["Sc", 0.5769, 0.4226, 0.5661], ["O", 0.6679, 0.0671, 0.6524], ["O", 0.1067, 0.8866, 0.5492], ["Sc", 0.798, 0.5347, 0.7636], ["O", 0.6761, 0.85, 0.8068], ["O", 0.1711, 0.5308, 0.7998], ["O", 0.1019, 0.9164, 0.8799], ["O", 0.8637, 0.2254, 0.63], ["O", 0.7655, 0.7561, 0.8903], ["Sc", 0.8155, 0.763, 0.8322], ["O", 0.3156, 0.5214, 0.7175], ["O", 0.4821, 0.6393, 0.6572], ["O", 0.2598, 0.6872, 0.8702], ["Er", 0.4686, 0.9868, 0.9378], ["O", 0.0582, 0.6006, 0.712], ["O", 0.2513, 0.6415, 0.6408], ["Sc", 0.1395, 0.9993, 0.6893], ["O", 0.9525, 0.2849, 0.8688], ["O", 0.4619, 0.7931, 0.9539], ["O", 0.6153, 0.9859, 0.8932], ["O", 0.2175, 0.1239, 0.6566], ["O", 0.1928, 0.033, 0.7443], ["O", 0.8564, 0.9368, 0.8494], ["O", 0.6408, 0.3518, 0.8866], ["O", 0.6826, 0.5903, 0.5673], ["O", 0.0241, 0.6842, 0.9486], ["Sc", 0.0091, 0.5017, 0.9405], ["O", 0.9962, 0.6843, 0.6222], ["Sc", 0.61, 0.9681, 0.6056], ["Er", 0.0827, 0.7287, 0.8843], ["O", 0.4641, 0.9981, 0.5725], ["Er", 0.7815, 0.0186, 0.7926], ["O", 0.5104, 0.6032, 0.8815], ["O", 0.7592, 0.0072, 0.7264], ["O", 0.6518, 0.8425, 0.4903], ["O", 0.8743, 0.6827, 0.7521], ["O", 0.5572, 0.1494, 0.9574], ["Er", 0.3061, 0.8848, 0.5461], ["Er", 0.7599, 0.9814, 0.52], ["O", 0.4167, 0.4798, 0.5872], ["O", 0.1916, 0.5015, 0.5629], ["O", 0.4018, 0.1318, 0.8932], ["O", 0.9119, 0.3995, 0.4813], ["Er", 0.5834, 0.7162, 0.5352], ["O", 0.624, 0.555, 0.7383], ["O", 0.0881, 0.259, 0.5764], ["Sc", 0.7807, 0.237, 0.574], ["Er", 0.6901, 0.5937, 0.8991], ["Er", 0.5832, 0.239, 0.6653], ["O", 0.2377, 0.7246, 0.5122], ["O", 0.3784, 0.3221, 0.9742], ["O", 0.1757, 0.283, 0.804]]}, "definitions": "The barrier for holes is the channel's valence edge less the insulator's, and that for electrons is the insulator's conduction edge less the channel's. By our own rule, the glass's valence edge passes over one filled level for every 20 anions, which in oxides usually puts it 0.2 to 0.7 eV under the highest, and with nitrogen can put it further. Its conduction edge passes over up to as many empty levels that are spread over fewer than ten atoms.", "run_times": ["r²SCAN and HSE06 on the channel's crystal in our DFT code (8 atoms): 322 s on 16 vCPUs (Intel Xeon).", "melt, quench and vibrations of the glass with PET-MAD, 6 runs (100 atoms): 1,440 to 1,552 s each on 4 vCPUs (AMD EPYC).", "r²SCAN relaxation of the glass in our DFT code, 6 runs (100 atoms): 125 to 453 s each on 16 vCPUs (AMD EPYC, Intel Xeon).", "levels of the glass in our DFT code, once with HSE06 and twice with dielectric-dependent PBE0, 6 runs (100 atoms): 222 to 669 s each on 16 vCPUs (AMD EPYC, Intel Xeon).", "melt and quench of the insulator on the channel with PET-MAD, 10 runs (240 atoms): 545 to 1,238 s each on 16 vCPUs (AMD EPYC, Intel Xeon).", "r²SCAN relaxation of the stack in our DFT code, 10 runs (240 atoms): 310 to 1,256 s each on 16 vCPUs (Intel Xeon)."]}